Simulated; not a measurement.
{"step": "CH3CH(CH3)O* + NH3* → CH3CH(CH3)OH* + NH2*", "face": "TiN(100)", "about": "Part of a network of reactions for the thermal atomic layer deposition of TiN on itself. The slab was cut from the crystal at rev-vdW-DF2's lattice (a = 4.230 Å), and is 6.4 Å thick, with its lowest 50% of atoms held and N and Ti outermost. In rev-vdW-DF2 it had the lowest surface energy of 6 endings with the film's own formula, of 6 low-index faces that aren't polar, each in its smallest cell. In rev-vdW-DF2's tests of this slab with Cl, CO and an adatom, a finer k-mesh than the energies' moved an energy of adsorption by up to 0.03 eV (1.4%), a wider cell (where the site was the same) by 0.010 eV (0.5%), and more held layers by 0.12 eV (6.2%), where the percentages are of those energies' mean size. Its low work function can bring the program's warning of density in the vacuum, but 7.5 Å more vacuum moved the energies of NH₃, NH₂ and Br by under 0.001 eV (0.1% of their binding). Vibrations are taken on a rigid slab, so by the reduced mass the stretch of a bond to one of its N, other than H's, can be a quarter or more too low.", "method": "Plane-wave PAW DFT in our DFT code. rev-vdW-DF2 made the structures and vibrations, from starts that learned potentials proposed, and r²SCAN+rVV10, optB88-vdW and RPBE are single points on those structures. optB88-vdW is close kin to rev-vdW-DF2, so their agreement shows little, and RPBE has no dispersion, so it binds large fragments too weakly. A star marks what is adsorbed. Each fragment is alone in its cell on a clean face, where a film that grows is crowded and rough. Energies are electronic, with no zero-point energy unless they say so. The slab is Ti48N48, with its lowest 48 atoms held, in a cell of 1.07 nm² by 25 Å, with a dipole correction. Its k-mesh is 2×2 shifted for structures and 3×3 for energies, which are extrapolated from a Gaussian smearing of 0.2 eV. Each energy had a search for lower electronic states. rev-vdW-DF2's also tested for a magnet, and the other methods have spin only where it found one. Wavenumbers are with the slab held still, so by the reduced mass the stretch of a bond to one of its atoms is too low, by up to about half where that atom is much the lighter. Reactants and products are each at their lowest found, and apart, from runs that aren't among those timed here. Atoms count as bonded within 1.22 times the sum of their covalent radii plus 0.1 Å, and hollows of different stacking aren't told apart.", "search": "The learned potential PET-MAD began 18 scans and 40 guesses with the bonds half made, and refined the lowest, which it also tried at 24 other places. Another learned potential climbed from 32 copies of the lowest tops. DFT tried 4 of the lowest paths, and a lower one may exist. Moves between sites and conformers are taken to be faster than the step. One calculator jumped between all these structures, which is the likely cause of any warning on its trajectory's energy.", "known_errors": ["Against 15 barriers of small molecules on Ru, Rh, Ir and NiAl, derived from measurements (three are those of functionals that match molecular beams, one of them RPBE), the mean absolute error was 0.41 eV (46% of the mean size) in rev-vdW-DF2, 0.50 (55%) in r²SCAN+rVV10, 0.35 (39%) in optB88-vdW and 0.16 (18%) in RPBE. On average rev-vdW-DF2 put the 7 from the gas 0.56 eV (77%) too low, the 5 splittings on the surface 0.29 eV (31%) too low and the 3 recombinations 0.28 eV (22%) too high. In rev-vdW-DF2, 29 differences between them of over 0.2 eV (0.87 on average) were 58% off, and 86% had the right sign. So rev-vdW-DF2 missed our pass mark (0.2 eV and 25%, with differences under 50% off and 85% right in sign). RPBE met it. Trends between faces are barely tested. No measured case had a halogen, a precursor or a large ligand, or was on Mo or a silicide.", "A random 162 steps were searched again on PET-MAD alone, about three times as hard and from another seed. In rev-vdW-DF2 its top was over 0.1 eV lower (about 14% of a typical barrier) in 24, and that much higher in 11. Only 10 of the lower ones were converged saddles that lead to the products, and those were at most 0.5 eV lower.", "As a test of the program alone, VASP made r²SCAN+rVV10 single points on the same structures for 1099 steps of smaller fragments without spin. Its barriers differed from our DFT code's by a mean 0.004 eV (0.6% of their mean size), and by at most 0.03."], "outcome": "The top is a saddle that was converged on DFT's forces, with a negative curvature along its mode. DFT relaxations from its two sides gave the structures before and after it. Those could stop at 0.05 eV/Å, so either may be a shelf and no true minimum.", "top_above_the_reactants_eV": {"rev-vdW-DF2": 0.78, "r²SCAN+rVV10": 0.79, "optB88-vdW": 0.77, "RPBE": 0.81, "range": "0.04 eV, 5% of their mean size (0.02 eV without RPBE)"}, "reaction_energy_eV": {"rev-vdW-DF2": 1.0, "r²SCAN+rVV10": 1.02, "optB88-vdW": 1.01, "RPBE": 0.93, "range": "0.09 eV, 9% of their mean size (0.02 eV without RPBE)", "signs": "agree"}, "rates": {"about": "By transition-state theory, at kT/h over the highest in free energy of the top and the two sides, with no tunnelling, diffusion or count of equivalent paths. Where two fragments meet, a constant is per site, and is to be multiplied by both coverages. The adsorbate's atoms vibrate harmonically on a rigid slab, with imaginary modes and those under 50 cm⁻¹ raised to that, which understates the entropy of what is loosely bound.", "°C": [200, 300, 400], "forward": {"rev-vdW-DF2_zero_point_change_to_the_top_eV": -0.07, "rev-vdW-DF2_prefactor_over_the_top_at_300_°C_per_s": "4.3e+11", "log10_rate_constant_per_s": {"rev-vdW-DF2": [2.5, 4.4, 5.8], "r²SCAN+rVV10": [2.3, 4.2, 5.6], "optB88-vdW": [2.5, 4.4, 5.8], "RPBE": [3.3, 5.1, 6.0], "range": [1.0, 0.9, 0.4], "range_without_RPBE": [0.2, 0.2, 0.2]}}, "backward": {"rev-vdW-DF2_zero_point_change_to_the_top_eV": -0.04, "rev-vdW-DF2_prefactor_over_the_top_at_300_°C_per_s": "5.2e+11", "log10_rate_constant_per_s": {"rev-vdW-DF2": [13.0, 13.1, 13.1], "r²SCAN+rVV10": [13.0, 13.1, 13.1], "optB88-vdW": [13.0, 13.1, 13.1], "RPBE": [13.0, 13.0, 12.8], "range": [0.0, 0.1, 0.3], "range_without_RPBE": [0.0, 0.0, 0.0]}}}, "in_rev-vdW-DF2": {"apart": {"CH3CH(CH3)O*": "O to 1 Ti", "NH3*": "N to 1 Ti", "CH3CH(CH3)OH*": "O to 1 Ti", "NH2*": "N to 1 Ti"}, "along_the_path": {"before": {"eV_against_the_top_on_the_structures_mesh": -0.85, "parting_N12–H15_Å": 1.03, "forming_O11–H15_Å": 3.06, "bonded": "O to 1 Ti; N to 1 Ti"}, "top": {"eV_against_the_top_on_the_structures_mesh": 0.0, "parting_N12–H15_Å": 1.63, "forming_O11–H15_Å": 1.08, "bonded": "O to 1 Ti; N to 1 Ti"}, "after": {"eV_against_the_top_on_the_structures_mesh": 0.0, "parting_N12–H15_Å": 1.72, "forming_O11–H15_Å": 1.05, "bonded": "O to 1 Ti; N to 1 Ti"}}, "at_the_top": {"bonds_to_the_slab_Å": {"O11–Ti(s)": [2.28], "N12–Ti(s)": [2.14]}, "own_bonds_Å": {"C1–C5": 1.52, "C5–C7": 1.53, "C5–O11": 1.44}, "bader_charge_e": -0.68, "bader_charges_e": {"C1": 0.02, "C5": 0.51, "C7": 0.02, "O11": -1.16, "N12": -1.2}, "work_function_eV": {"clean": 3.17, "with_it": 2.98}, "d_band_centre_of_the_bonded_atoms_when_clean_eV": 0.79, "largest_move_of_a_slab_atom_Å": 0.23, "wavenumbers_cm-1": "27 53 71 98 102 134 142 222 233 281 343 365 384 420 491 620 651 809 898 909 937 1104 1115 1150 1167 1310 1319 1343 1357 1423 1426 1437 1452 1473 1519 1846 2894 2925 2930 2992 2999 3009 3016 3329 3413", "structure_Å": "C1 0.00 0.00 3.47; H2 0.12 0.81 2.73; H3 -0.05 0.45 4.47; H4 -0.95 -0.52 3.27; C5 1.18 -0.96 3.38; H6 1.04 -1.78 4.12; C7 2.51 -0.27 3.64; H8 2.67 0.53 2.89; H9 3.34 -0.99 3.55; H10 2.54 0.18 4.64; O11 1.18 -1.58 2.08; N12 1.76 -4.22 2.14; H13 1.03 -4.71 2.66; H14 2.63 -4.40 2.65; H15 1.43 -2.62 2.14; Ti(s) 1.05 -0.72 -0.03; Ti(s) 1.86 -4.78 0.08"}}, "notes": ["In rev-vdW-DF2, r²SCAN+rVV10, optB88-vdW, RPBE the top lies below the reactants or the products, so the barrier is only the rise to the higher of those."], "doubts": ["Some of these results are doubtful; see the notes after them."], "notes_on_the_results": {"doubts": ["On a rigid slab the saddle has no imaginary mode, so its lowest one is left out of the rates.", "The minimum just after the top lies 0.22 eV below the products apart, so the way back from there is that much higher."]}, "run_times": ["a search for a fragment's poses with the learned potential PET-MAD (107 atoms): 1,323 s on 16 vCPUs (Intel Xeon).", "a search for a step's saddles with the learned potential PET-MAD (111 atoms): 1,126 s on 16 vCPUs (AMD EPYC).", "rev-vdW-DF2 search for a saddle and its ends in our DFT code, with the learned potential PET-MAD choosing the steps, 2 runs (111 atoms): 1,161 to 1,316 s each on 16 vCPUs (Intel Xeon).", "rev-vdW-DF2 relaxation of a slab in our DFT code (96 atoms): 72 s on 16 vCPUs (Intel Xeon).", "rev-vdW-DF2 single point on a slab in our DFT code, with a search for lower electronic states, 3 runs (96 to 111 atoms): 53 to 451 s each on 16 vCPUs (AMD EPYC, Intel Xeon).", "r²SCAN+rVV10 single point on a slab in our DFT code, with a search for lower electronic states, 2 runs (96 to 111 atoms): 141 to 168 s each on 16 vCPUs (AMD EPYC).", "optB88-vdW single point on a slab in our DFT code, with a search for lower electronic states, 2 runs (96 to 111 atoms): 53 to 107 s each on 16 vCPUs (AMD EPYC, Intel Xeon).", "RPBE single point on a slab in our DFT code, with a search for lower electronic states, 2 runs (96 to 111 atoms): 43 to 125 s each on 16 vCPUs (AMD EPYC, Intel Xeon).", "searches for saddles and their ends with a learned potential, and not DFT (111 atoms): 49 s on one shared H100.", "rev-vdW-DF2 force constants of an adsorbate by finite differences in our DFT code, 3 runs (111 atoms): 547 to 1,392 s each on 16 vCPUs (AMD EPYC)."]}